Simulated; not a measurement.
{"formula": "Ge2SiS4", "space_group": "P2_1/c", "property": "vacancy", "of": {"defect": "S vacancy", "site": ["S", "4e", 0.0659, 0.1902, 0.6043], "charge": 0}, "method": {"name": "r²SCAN+rVV10 supercell, relaxed in a fixed cell", "program": "dft", "known_error": "In 25 pure metals the vacancy's energy was 0.3 eV from the measured one on average and up to 1.1 eV off, and five vacancies other than O's in compounds with a gap were 0.2 to 1.1 eV too low; no alloy or metallic compound was checked, and of magnetic compounds only two oxides, whose O vacancies were 0.3 and 0.9 eV too high."}, "notes": ["It is in a supercell of 84 atoms that repeats every 11.6 Å.", "In the compound the chemical potential of S is at most its element's, and wherever it is lower, the vacancy costs less by as much.", "Only the neutral defect was calculated, though in a crystal with a gap a charged one may cost less.", "An element's sites are numbered in the order in which the structure lists them.", "The remaining notes are on the crystal's structure and ground state.", "The gap in r²SCAN+rVV10 is typically 20 to 30% too narrow, by our tests."], "values": {"formation_energy_with_its_atom_put_in_its_element_eV": 2.12, "the_same_with_no_atom_moved_eV": 2.84, "element_as": "orthorhombic S₈ (space group Fddd)", "change_of_net_moment_muB": 0.0}, "structure": {"cell": {"a": 8.015, "b": 8.38, "c": 10.923, "beta": 117.37}, "sites": [["Ge", "4e", 0.0347, 0.1679, 0.2803], ["Ge", "4e", 0.4754, 0.747, 0.9026], ["Si", "4e", 0.1997, 0.7179, 0.5298], ["S", "4e", 0.0659, 0.1902, 0.6043], ["S", "4e", 0.1939, 0.6237, 0.7101], ["S", "4e", 0.2487, 0.5411, 0.4064], ["S", "4e", 0.4319, 0.6296, 0.0857]], "relaxed_in": "r²SCAN+rVV10", "starting_structure": "a guess, made by putting other elements into another crystal's structure, and relaxing or resizing it with learned potentials"}, "ground_state": {"method": "r²SCAN+rVV10", "program": "dft", "energy_above_hull_meV_per_atom": 56, "magnetic_order": "none"}, "notes_on_the_results": {"notes": ["Of the sites that DFT relaxed, the cheapest is S1.", "Relaxing moves the nearest atoms: 1 Si by 0.01 Å inwards; 1 Ge by 0.37 Å inwards. The only distance that shortens by 0.4 Å or more, to under 3.6 Å, is Ge–Si, from 3.05 to 2.49 Å.", "The crystal's gap in r²SCAN+rVV10 is 2.50 eV, and the vacancy leaves no level deep in it, and no free electrons or holes. Its filled levels lie up to about 0.2 eV above the valence band, so any electrons that it frees lie there or lower.", "A learned potential (PET-OMat) gave DFT its first guesses, and found no other low minimum by pushing the atoms around this vacancy. From the undistorted crystal, DFT reached the same energy. Also relaxed: S4, 0.14 eV higher (its largest move is Ge's 0.47 Å and its shortest new contact is Ge–Si at 2.51 Å); S3 from its first guess, 0.20 eV higher (its largest move is Ge's 0.92 Å and its shortest new contact is Ge–Si at 2.67 Å); S3 from a pushed guess, 0.26 eV higher (its largest move is Ge's 0.86 Å, its shortest new contact is Ge–Si at 2.44 Å and its highest filled level lies about 0.4 eV above the valence band); S2, 0.49 eV higher."]}, "run_times": {"this_property": ["The learned potential PET-OMat, relaxations of a supercell with a vacancy (83 atoms, 4 defect positions): 97 s on 16 vCPUs (AMD EPYC).", "r²SCAN+rVV10 relaxation in a fixed cell, 10 runs (4 k-points): from 25 s (83 atoms, 8 steps) to 2.0 min (83 atoms, 7 steps) on 16 vCPUs, summing to 12 min.", "r²SCAN+rVV10 single point, 25 runs: from 21 s (28 atoms, 36 k-points) to 2.7 min (83 atoms, 4 k-points, spin-polarised) on 16 vCPUs, summing to 25 min.", "r²SCAN+rVV10 single point (28 atoms, 12 k-points): 26 s on 4 vCPUs (Intel Xeon).", "Together these used 10 vCPU-hours.", "Its runs, timed or not, include those on the perfect crystal, but not any shared ones behind its element's energy."]}}